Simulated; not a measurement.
{"formula": "Cr2Pd6Pt", "space_group": "Fmmm", "property": "electric field gradients and quadrupole couplings", "method": {"name": "r²SCAN", "program": "our DFT code", "known_error": "These runs use our DFT code's usual PAW data, as the ground state did."}, "notes": ["The gradients are for atoms at rest. Vzz is the tensor's principal value of largest size. A coupling is the size of eQVzz/h, for the isotope's tabulated quadrupole moment Q (Stone, IAEA, INDC(NDS)-0833, 2021). A site's number counts its element's sites in the structure's order.", "Spin–orbit coupling is left out, which can move the gradients at and beside Pt. In our tests it moved some heavy elements' by next to nothing, and Bi's in Bi₂Se₃ by over half.", "We haven't compared a gradient at Pt with measurement, so the known error doesn't cover it.", "The gradients are those of the magnetic state, whose order, uneven filling of the orbitals or slight distortion can give a site a gradient or an asymmetry that the structure's symmetry forbids. Where it makes a site's atoms differ, the largest is given. An NQR line leaves out the hyperfine field of that order, which would split it.", "The remaining notes are on the crystal's structure and ground state.", "r²SCAN puts the magnetic metals Cr, Fe and Co too low in energy beside many of their compounds, so one that has been made can seem unstable, most of all where that element is among its competing phases.", "r²SCAN can give a metal moments that are too large, or that the real one lacks, and can choose the wrong order."], "caution": "Some of these results are doubtful; see the notes after them.", "structure": {"cell": {"a": 3.937, "b": 11.397, "c": 11.818}, "sites": [["Cr", "8i", 0, 0, 0.3366], ["Pd", "8h", 0, 0.3346, 0], ["Pd", "16m", 0, 0.1612, 0.1692], ["Pt", "4a", 0, 0, 0]], "relaxed_in": "r²SCAN", "starting_structure": "a calculated one from the Alexandria database"}, "values": {"sites": {"Cr": {"Vzz_1e21_V_per_m2": 2.42, "asymmetry": 0.18, "isotope": "53Cr", "quadrupole_coupling_size_MHz": 8.78, "highest_NQR_line_MHz": 4.42}, "Pd1": {"Vzz_1e21_V_per_m2": -2.17, "asymmetry": 0.47, "isotope": "105Pd", "quadrupole_coupling_size_MHz": 34.7, "highest_NQR_line_MHz": 10.0}, "Pd2": {"Vzz_1e21_V_per_m2": 2.85, "asymmetry": 0.67, "isotope": "105Pd", "quadrupole_coupling_size_MHz": 45.4, "highest_NQR_line_MHz": 12.7}, "Pt": {"Vzz_1e21_V_per_m2": -2.51, "asymmetry": 0.46, "Vzz_axis": "along b"}}}, "ground_state": {"method": "r²SCAN", "program": "our DFT code", "energy_above_hull_meV_per_atom": 18, "magnetic_order": "antiferromagnetic"}, "notes_on_the_results": {"notes": ["By Löwdin's projections in our DFT code, Pt's d orbitals hold 9.03 electrons, and dxy + dx²−y² − (dxz + dyz)/2 − dz² is +0.06, with z along the axis of Vzz. These counts move charge from anions to cations, so they compare only between sites with like neighbours, and to about 0.03 electron. A positive imbalance makes Vzz more positive, but uneven p orbitals, which aren't counted, often outweigh it.", "The gradient at Pd1, Pd2 and Pt is what is left of large parts that cancel. In our repeats of gradients over 0.3 × 10²¹ V/m² that passed our other checks, our DFT code's and VASP's sizes differed by over a quarter at 3 of 36 sites of Pd.", "At Cr, Pd1 and Pd2, a coarser mesh of k-points may change the gradient by up to a quarter, or by 0.04 × 10²¹ V/m² where it is small."]}, "run_times": {"this_property": ["Our DFT code, r²SCAN single point with electric field gradients, 3 runs (9 atoms, 3,000 k-points, spin-polarised): 2.0 to 4.6 min each on 16 vCPUs (Intel Xeon), summing to 8.7 min.", "Our DFT code, r²SCAN search for the lowest filling of the orbitals with electric field gradients (9 atoms, 3,000 k-points, spin-polarised): 2.5 min on 16 vCPUs (Intel Xeon).", "Our DFT code, r²SCAN single point with electric field gradients on a coarser k-mesh as a check, 3 runs (9 atoms, 1,536 k-points, spin-polarised): 82 s to 2.0 min each on 16 vCPUs (Intel Xeon), summing to 5.0 min.", "Our DFT code, r²SCAN search for the lowest filling of the orbitals with electric field gradients on a coarser k-mesh as a check (9 atoms, 1,536 k-points, spin-polarised): 2.0 min on 16 vCPUs (Intel Xeon).", "Our DFT code, r²SCAN single point (9 atoms, 648 k-points, spin-polarised): 73 s on 16 vCPUs (AMD EPYC).", "Together these used 5.2 vCPU-hours."]}}